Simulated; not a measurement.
{"formula": "Ba2CaCrN4", "space_group": "Pmmn", "property": "orbital make-up of the electronic states", "method": {"name": "r²SCAN, with Löwdin's projections of the states", "program": "our DFT code", "known_error": "In our tests on 61 crystals, our DFT code and VASP agreed within 0.05 eV on a centre and 1 point on a share nine times in ten, but another choice of orbitals often changes a share by 10 to 60% of itself, and typically moves a centre by 0.1 eV, or by 0.3 for an early metal's d and 0.7 for a metal's p."}, "notes": ["Our DFT code projects the states on free atoms' orbitals, made orthogonal by Löwdin's method, and our own script averages over energy, so counts and shares are approximate.", "A shell's centre is the mean energy of the middle 80% of its filled states, over all its element's atoms, and its marks are the means around their 10% and 90% points. Its count includes its share of the bonds, so a formally empty shell has one too.", "What a shell has below the lowest energy that is counted, as in the 2s bands of N, O and F, is left out, so its count can be short.", "Energies are from the valence-band top, and states are counted down to −12 eV, or −17 for Ba 5p. A shell may have gaps between its marks, so its centre is a mean and needn't be a level. Weight in a distant band can pull a mark far out, and the centre too.", "The shares of the highest filled and the lowest empty state are means over any states that are degenerate with them. Those within 0.3 eV can differ, since a flatter band nearby can outweigh that state.", "The rest of the states lies in shells that aren't named, such as most elements' outer s, or in no orbital, as between the atoms. Most metals' empty p shells aren't projected on, so their neighbours' counts and shares take in part of that weight.", "The empty d shells of Ba and Ca are projected on for the shares, and not for the counts.", "The d shells of Ba and Ca are wide enough to take in part of the neighbours' states, so their weight in the filled states can be too high.", "These states are calculated without spin–orbit coupling, which would split Ba 5p."], "structure": {"origin_choice": 2, "cell": {"a": 5.958, "b": 7.669, "c": 6.284}, "sites": [["Ba", "4e", 0.25, 0.0046, 0.231], ["Ca", "2a", 0.25, 0.25, 0.7653], ["Cr", "2b", 0.25, 0.75, 0.8057], ["N", "4e", 0.25, 0.5574, 0.6605], ["N", "4f", 0.5172, 0.25, 0.024]], "relaxed_in": "r²SCAN", "starting_structure": "a calculated one from the Alexandria database"}, "values": {"filled_shells": {"Ba 5p": {"electrons_per_atom": 5.9, "centre_eV": -12.31, "lower_mark_eV": -13.9, "upper_mark_eV": -11.2}, "Cr 3d": {"electrons_per_atom": 4.3, "centre_eV": -3.47, "lower_mark_eV": -4.1, "upper_mark_eV": -3.1}, "N 2p": {"electrons_per_atom": 4.3, "centre_eV": -2.25, "lower_mark_eV": -3.6, "upper_mark_eV": -0.6}}, "shares_within_0.3_eV_of_the_valence_band_top_percent": {"N 2p": 91, "Ba 5d": 3, "Ca 3d": 2, "Cr 3d": 1, "the rest": 4}, "shares_within_0.3_eV_of_the_conduction_band_bottom_percent": {"Cr 3d": 45, "Ba 5d": 23, "N 2p": 11, "Ca 3d": 7, "the rest": 13}, "shares_of_the_highest_filled_state_percent": {"N 2p": 91, "Ba 5d": 4, "Ca 3d": 1, "Cr 3d": 1, "the rest": 3}, "shares_of_the_lowest_empty_state_percent": {"Cr 3d": 46, "Ba 5d": 26, "Ca 3d": 9, "N 2p": 7, "the rest": 10}}, "ground_state": {"method": "r²SCAN", "program": "our DFT code", "energy_above_hull_meV_per_atom": 96, "magnetic_order": "none"}, "notes_on_the_results": {"notes": ["The highest energy at which Ba 5p holds most of the states is −11.24 eV, and the next band begins 7.25 eV above that.", "The remaining notes are on the crystal's structure and ground state.", "At its size, the gap in r²SCAN is typically 20 to 40% too narrow, by our tests, and can be under half the real one."]}, "run_times": {"this_property": ["Our DFT code, r²SCAN single point with density of states, 2 runs (16 atoms, 80 k-points, 720-point k-mesh for the density of states): 30 to 32 s each on 16 vCPUs (AMD EPYC).", "Of these, the runs added for the analysis of the shells (methods run: r²SCAN) used 8.0 vCPU-minutes.", "Of these, the runs added for the analysis of the band edges (methods run: r²SCAN) used 8.5 vCPU-minutes.", "A calculation may also rest on runs that weren't added for it."]}}